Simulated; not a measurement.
{"formula": "SrVF6", "space_group": "P-1", "property": "phonon spectrum", "method": {"name": "harmonic phonons by finite displacements in r²SCAN+U", "program": "The DFT code for the forces and phonopy 4.13 for the interpolation, with our own scripts for the force constants and sums", "known_error": "In our tests of r²SCAN on magnetic insulators, mostly with a U, the highest optical frequency at Γ, without any longitudinal shift, was typically 1% from the measured one and at worst 35% (17 crystals), and the entropy, which lacks the spins' part, up to 22% too low (4)."}, "notes": ["The force constants are from frozen waves at 8 distinct wavevectors, on a superlattice that is at least 9 Å across.", "The LO–TO splitting is from Born charges and ε∞ found by perturbation theory with PBEsol+U, on the crystal as relaxed in PBEsol+U, with a U of 2.4 eV on V, so the longitudinal modes and the highest frequency are less sure than the rest.", "The optical frequencies at Γ are without the shift of the longitudinal modes.", "The sums over the modes are given whether or not the crystal survives to each temperature, and leave out anharmonicity, thermal expansion and the spins' part.", "An instability between the calculated wavevectors could be missed, as could a weak one to a uniform strain.", "The Debye temperature is that of a Debye spectrum with the same mean frequency, and can lie far from the usual one, which rests on the sound waves.", "The dispersion's lines are in the reciprocal axes of the conventional cell, and run from Γ up to the wave that doubles the primitive cell. A point with * is interpolated, which is least sure for the lowest branches, and can make a real mode imaginary. At ζ = 0 the longitudinal modes have their shift for that direction. On a superlattice under 10 Å across, a low mode with * can be off by half or more, as one was in our test of HfVGe. Here the interpolation may well make the lowest modes too soft.", "Wavevectors q are in the reciprocal axes of the conventional cell.", "The remaining notes are on the crystal's structure and ground state.", "In our tests on five chlorides and bromides, the gap in r²SCAN with a U was up to 1.5 eV too narrow. We have tested no fluoride, whose gap may be several eV too narrow.", "r²SCAN+U can choose the wrong magnetic order, or give one to a crystal that really has none.", "A U can give moments to a compound with one d electron that really has none, as it does the metal SrVO₃, and VO₂, whose ions really pair.", "With a U, an order of the d orbitals can distort a crystal far more than it really does."], "caution": "Some of these results are doubtful; see the notes after them.", "values": {"has_imaginary_modes": false, "highest_frequency_cm-1": 720, "optical_frequencies_at_gamma_cm-1": [69, 98, 104, 111, 136, 145, 208, 220, 237, 255, 261, 270, 276, 300, 338, 467, 496, 547, 553, 601, 631], "highest_longitudinal_frequency_at_gamma_cm-1": 720, "frequencies_at_zone_boundary_cm-1": {"q = (1/2, 1/2, 1/2)": [43, 84, 93, 95, 107, 119, 136, 138, 143, 190, 195, 197, 202, 264, 297, 305, 311, 368, 514, 521, 556, 570, 620, 623], "q = (0, 1/2, 0)": [53, 63, 86, 88, 110, 123, 132, 147, 150, 195, 198, 229, 243, 266, 277, 302, 308, 346, 451, 489, 547, 590, 620, 707], "q = (1/2, 0, 1/2)": [56, 61, 74, 81, 95, 116, 133, 146, 166, 171, 201, 208, 219, 279, 288, 296, 321, 352, 443, 523, 537, 610, 620, 672], "q = (1/2, 1/2, 0)": [59, 71, 78, 82, 100, 118, 126, 153, 158, 170, 188, 206, 219, 253, 283, 319, 325, 349, 467, 519, 560, 621, 621, 638], "q = (0, 0, 1/2)": [59, 70, 84, 97, 105, 113, 124, 138, 146, 192, 215, 239, 251, 264, 286, 290, 296, 346, 448, 483, 564, 594, 623, 692], "q = (0, 1/2, 1/2)": [61, 74, 75, 80, 96, 115, 128, 151, 162, 170, 202, 208, 229, 277, 280, 297, 322, 349, 454, 516, 545, 610, 617, 668], "q = (1/2, 0, 0)": [64, 66, 79, 84, 113, 114, 122, 149, 156, 193, 204, 229, 236, 260, 278, 310, 319, 349, 465, 472, 549, 585, 622, 715]}, "dispersion_cm-1": {"(ζ, 0, 0)": {"ζ = 0": [0, 0, 0, 69, 99, 106, 136, 145, 181, 208, 220, 237, 255, 261, 273, 289, 300, 341, 467, 496, 552, 568, 631, 702], "ζ = 1/8*": [20, 28, 39, 78, 97, 102, 132, 144, 179, 210, 218, 232, 252, 259, 273, 293, 305, 342, 467, 492, 552, 571, 629, 704], "ζ = 1/4*": [39, 54, 72, 89, 93, 100, 125, 141, 174, 209, 216, 225, 244, 260, 274, 301, 312, 345, 466, 483, 551, 577, 626, 709], "ζ = 3/8*": [55, 74, 75, 84, 101, 116, 120, 141, 164, 202, 206, 227, 238, 260, 277, 307, 318, 348, 465, 475, 550, 583, 623, 713], "ζ = 1/2": [64, 66, 79, 84, 113, 114, 122, 149, 156, 193, 204, 229, 236, 260, 278, 310, 319, 349, 465, 472, 549, 585, 622, 715]}, "(0, ζ, 0)": {"ζ = 0": [0, 0, 0, 69, 99, 107, 136, 145, 180, 209, 221, 237, 255, 261, 273, 283, 300, 343, 467, 496, 550, 578, 631, 693], "ζ = 1/8*": [20, 28, 40, 78, 96, 106, 132, 141, 179, 207, 223, 235, 251, 262, 274, 285, 304, 343, 465, 495, 550, 580, 629, 696], "ζ = 1/4*": [39, 54, 74, 86, 100, 105, 121, 138, 175, 202, 218, 236, 242, 264, 274, 291, 308, 344, 459, 492, 549, 584, 625, 700], "ζ = 3/8*": [53, 65, 78, 92, 107, 113, 130, 135, 164, 198, 205, 232, 241, 266, 276, 298, 310, 346, 453, 490, 548, 588, 621, 705], "ζ = 1/2": [53, 63, 86, 88, 110, 123, 132, 147, 150, 195, 198, 229, 243, 266, 277, 302, 308, 346, 451, 489, 547, 590, 620, 707]}, "(0, 0, ζ)": {"ζ = 0": [0, 0, 0, 69, 104, 106, 136, 145, 178, 210, 219, 238, 255, 261, 274, 276, 300, 342, 467, 496, 547, 594, 631, 681], "ζ = 1/8*": [22, 26, 39, 76, 102, 105, 134, 140, 176, 211, 220, 234, 255, 261, 276, 279, 300, 342, 464, 494, 551, 594, 630, 682], "ζ = 1/4*": [42, 49, 72, 88, 99, 105, 125, 132, 169, 208, 219, 231, 254, 262, 281, 284, 299, 343, 457, 489, 557, 594, 627, 687], "ζ = 3/8*": [57, 64, 82, 97, 102, 112, 121, 128, 158, 198, 216, 236, 252, 264, 284, 288, 297, 345, 451, 485, 562, 594, 624, 690], "ζ = 1/2": [59, 70, 84, 97, 105, 113, 124, 138, 146, 192, 215, 239, 251, 264, 286, 290, 296, 346, 448, 483, 564, 594, 623, 692]}}, "density_of_states": {"bin_width_cm-1": 40, "percent_of_modes": [1, 9, 14, 13, 5, 11, 6, 11, 5, 0, 0, 4, 4, 2, 4, 7, 2, 1]}, "mean_frequency_cm-1": 279, "mean_frequency_by_element_cm-1": {"Sr": 101, "V": 372, "F": 293}, "debye_temperature_of_the_mean_frequency_K": 535, "widest_gap_cm-1": 71, "branch_groups": [{"branches": 17, "range_cm-1": [0, 327], "kinetic_energy_percent": {"F": 74, "Sr": 18}}, {"branches": 1, "range_cm-1": [338, 368], "kinetic_energy_percent": {"F": 76, "V": 23}}, {"branches": 2, "range_cm-1": [439, 523], "kinetic_energy_percent": {"F": 97}}, {"branches": 4, "range_cm-1": [537, 720], "kinetic_energy_percent": {"F": 68, "V": 31}}], "zero_point_energy_meV_per_atom": 51.9, "vibrational_free_energy_meV_per_atom": {"50 K": 51, "100 K": 49, "200 K": 34, "298 K": 11, "600 K": -98, "1000 K": -299}, "vibrational_entropy_J_per_K_mol_atoms": {"50 K": 2.8, "100 K": 8.4, "200 K": 18.5, "298 K": 26.2, "600 K": 41.9, "1000 K": 54.3}, "isochoric_heat_capacity_J_per_K_mol_atoms": {"50 K": 5.3, "100 K": 11.3, "200 K": 17.8, "298 K": 20.8, "600 K": 23.7, "1000 K": 24.5}, "isochoric_specific_heat_at_298_K_J_per_g_K": 0.658, "mean_on_site_force_constant_N_per_m": {"Sr": 67, "V": 562, "F": 132}, "rms_displacement_along_one_axis_at_298_K_Å": null, "rms_displacement_along_one_axis_at_0_K_Å": null, "rms_displacement_by_axis_at_298_K_Å": null}, "structure": {"cell": {"a": 4.626, "b": 4.646, "c": 4.819, "alpha": 98.12, "beta": 98.09, "gamma": 98.47}, "sites": [["Sr", "1a", 0, 0, 0], ["V", "1h", 0.5, 0.5, 0.5], ["F", "2i", 0.1886, 0.2582, 0.5767], ["F", "2i", 0.2504, 0.5717, 0.1878], ["F", "2i", 0.4251, 0.8165, 0.747]], "relaxed_in": "r²SCAN+U (U = 1 eV on V)", "starting_structure": "a calculated one, made by putting other elements into a structure from the Materials Project or the Crystallography Open Database and relaxing it with the learned potential PET-OMat"}, "ground_state": {"method": "r²SCAN+U", "program": "dft", "energy_above_hull_meV_per_atom": 0, "magnetic_order": "ferromagnetic", "kind_of_order_is_decided_in_this_method": false}, "notes_on_the_results": {"notes": ["No mode is imaginary at the wavevectors that were calculated. Between them the interpolation dips to 17i cm⁻¹ in a few modes, which is probably its own error. Calculated directly at q = (1/3, 1/3, 1/3), where it gave 17i, the lowest mode is 29 cm⁻¹.", "The zone's boundary is listed only where a wave doubles the cell. The softest mode there has 55% of its kinetic energy on F and 45% on Sr. F moves furthest.", "The displacements are unsettled and may be far off, and the sums at 50 to 200 K are less sure than the rest, since they rest on the longest waves, which the interpolation makes too soft.", "The forces are those of its calculated ferromagnetic order at 0 K.", "Its d or f orbitals are ordered, and how its modes split depends on which of their states the search found.", "The remaining notes are on the crystal's structure and ground state.", "The crystal's relaxation moved far from the starting structure.", "The crystal's relaxation began in space group R-3 with 8 atoms in the primitive cell, and didn't keep that symmetry.", "The magnetic order is undecided, since the lowest states are too close to rank with confidence.", "The gap depends on the order: in r²SCAN+U and on the same k-points, another state, with opposed spins and no net moment, has a gap that is 0.11 eV wider."]}, "run_times": {"this_property": ["r²SCAN+U single point, 149 runs (spin-polarised): from 15 s (8 atoms, 288 k-points) to 1.9 min (24 atoms, 120 k-points) on 16 vCPUs (AMD EPYC), summing to 1.9 h.", "PBEsol+U single point, 4 runs (8 atoms, spin-polarised): from 6 s (54 k-points, light settings) to 16 s (120 k-points) on 4 vCPUs (AMD EPYC), summing to 40 s.", "PBEsol+U search for the lowest filling of the orbitals, 2 runs (8 atoms, 36 k-points, spin-polarised, light settings): 6 to 34 s each on 4 vCPUs (AMD EPYC).", "PBEsol+U relaxation, 2 runs (8 atoms, spin-polarised): 18 s (120 k-points, 9 steps) and 18 s (420 k-points, 2 steps) on 16 vCPUs (AMD EPYC).", "PBEsol+U single point with band energies, 3 runs (8 atoms, 420 k-points, spin-polarised): from 11 s (bands at 15 k-points) to 14 s (bands at 344 k-points) on 16 vCPUs (AMD EPYC), summing to 37 s.", "PBEsol+U DFPT permittivity and Born charges with their ground state (8 atoms, 250 k-points, further k-points of its own for the field's response, spin-polarised): 2.2 min on 16 vCPUs (AMD EPYC).", "phonopy, phonon spectrum and thermal properties from given force constants (8 atoms): 5 s on 4 vCPUs (AMD EPYC).", "phonopy, phonon density of states from given force constants (8 atoms): 3 s on 4 vCPUs (AMD EPYC).", "phonopy, phonon dispersion from given force constants (8 atoms): 2 s on 4 vCPUs (AMD EPYC).", "Together these used 31 vCPU-hours."]}}